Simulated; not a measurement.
{"formula": "ScFe2", "space_group": "Fd-3m", "property": "electric field gradients and quadrupole couplings", "method": {"name": "r²SCAN", "program": "dft", "known_error": "In our tests on 74 crystals, none a known magnet or with a U, 83 quadrupole couplings lay typically 10% from the measured ones, but small ones can be far off, and in four salts with nearly degenerate d orbitals Fe's Mössbauer splittings were mostly 1.6 to 3 times too large."}, "notes": ["The gradients are for atoms at rest. Vzz is the tensor's principal value of largest size.", "The gradients are those of the magnetic state, whose order, uneven filling of the orbitals or slight distortion can give a site a gradient or an asymmetry that the structure's symmetry forbids. Where it makes a site's atoms differ, the largest is given.", "The remaining notes are on the crystal's structure and ground state.", "r²SCAN can give a metal moments that are too large, or that the real one lacks, and can choose the wrong order."], "structure": {"origin_choice": 2, "cell": {"a": 7.04}, "sites": [["Sc", "8a", 0.125, 0.125, 0.125], ["Fe", "16d", 0.5, 0.5, 0.5]], "relaxed_in": "r²SCAN", "starting_structure": "a measured one from the Crystallography Open Database"}, "values": {"sites": {"Sc": {"Vzz_1e21_V_per_m2": 0.0}, "Fe": {"Vzz_1e21_V_per_m2": -5.49, "asymmetry": 0.0, "Vzz_axis": "along ⟨111⟩"}}}, "ground_state": {"method": "r²SCAN", "program": "dft", "energy_above_hull_meV_per_atom": 0, "magnetic_order": "ferrimagnetic"}, "notes_on_the_results": {"notes": ["By Löwdin's projections, Fe's d orbitals hold 6.83 electrons, and dxy + dx²−y² − (dxz + dyz)/2 − dz² is −0.07, with z along the axis of Vzz. These counts move charge from anions to cations, so they compare only between sites with like neighbours, and to about 0.03 electron. A positive imbalance makes Vzz more positive, but uneven p orbitals, which aren't counted, often outweigh it."]}, "run_times": {"this_property": ["r²SCAN single point with electric field gradients (6 atoms, 17×17×17 k-mesh, spin-polarised): 30 s on 16 vCPUs (AMD EPYC).", "r²SCAN single point with electric field gradients (6 atoms, 13×13×13 k-mesh, spin-polarised): 27 s on 4 vCPUs (AMD EPYC).", "r²SCAN single point (6 atoms, 1,024 k-points, spin-polarised): 17 s on 4 vCPUs (AMD EPYC).", "Together these used 11 vCPU-minutes."]}}